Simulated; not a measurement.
{"formula": "NaTl2PSe4", "space_group": "I-42m", "property": "Bader charges", "method": {"name": "r²SCAN+rVV10, with Bader's analysis of the density", "program": "our DFT code", "known_error": "In our tests on over 100 crystals, our DFT code's and VASP's mean charges of an element differed by 0.01 e in the median, and by about 0.3 e at most, in perchlorates, where our DFT code's match a calculation with all the electrons."}, "notes": ["A Bader charge is not an oxidation state: in a salt it's usually smaller, and in an alloy it also counts how the atoms share the space.", "Our own script averages the atoms' charges, and gives any maximum of the density on a bond between two like atoms of a non-metal or metalloid to those atoms.", "The values leave out spin–orbit coupling.", "The remaining notes are on the crystal's structure and ground state.", "The gap in r²SCAN+rVV10 is typically 20 to 30% too narrow, by our tests.", "With spin–orbit coupling a gap in r²SCAN+rVV10 is usually too narrow, so it needn't be nearer the real one than the gap without."], "values": {"mean_charges_e": {"Na": 0.85, "Tl": 0.55, "P": 0.52, "Se": -0.61}, "mean_basin_volumes_Å3": {"Na": 10.2, "Tl": 29.3, "P": 15.1, "Se": 33.7}}, "structure": {"cell": {"a": 7.875, "c": 7.053}, "sites": [["Na", "2a", 0, 0, 0], ["Tl", "4c", 0, 0.5, 0], ["P", "2b", 0, 0, 0.5], ["Se", "8i", 0.162, 0.162, 0.315]], "relaxed_in": "r²SCAN+rVV10", "starting_structure": "a calculated one from the Alexandria database"}, "ground_state": {"method": "r²SCAN+rVV10", "program": "our DFT code", "energy_above_hull_meV_per_atom": 17, "magnetic_order": "none"}, "notes_on_the_results": {"notes": ["The remaining notes are on the crystal's structure and ground state.", "The crystal's relaxation began in space group C2 with 8 atoms in the primitive cell, and ended within 0.03 Å of the higher symmetry of space group I-42m."]}, "run_times": {"this_property": ["Our DFT code, r²SCAN+rVV10 single point with Bader charges (8 atoms, 192 k-points): 51 s on 4 vCPUs (Intel Xeon)."]}}